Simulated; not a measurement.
{"material": "amorphous SiO₂/largely crystalline HfO₂ with an oxide layer of 75% W and 25% Mo", "family": "dipole layers between amorphous silica and largely crystalline hafnia", "design": {"dopant": "W", "codopant": "Mo", "share": 25}, "added_cations_1e14_per_cm2": {"Mo": 1.81, "W": 5.44}, "method": "Learned potentials made this structure. NEP89 quenched the two films, and PET-MAD relaxed them, and then, with every mass set to 25 u, melted the middle of the stack at 5000 K, held it at 3200 K for 4.5 ps, cooled it to 1400 K in 9 ps and then to 100 K, and relaxed it. r²SCAN at 500 eV (PAW, Γ point, dipole correction) then relaxed it for up to 12 steps, towards 0.12 eV/Å. Atoms tagged 0 stayed where the potentials put them, and those tagged 2 moved as one body. The undoped stacks' and crystalline oxides' values were calculated beforehand in the DFT code, with the same PAW files. A threshold shift is the vacuum step of a blank, which is the same stack with a layer of HfO₂, less this stack's.", "check_against_measurements": "This method missed its check: for six elements, differences between mean shifts were 0.32 V off, where 0.25 was allowed and predicting no change gives 0.44. That supports a large change's direction, and not its size. The other quantities are unchecked. No measured shift was compared for Mo. No measured shift was compared for W.", "limits": "There is no silicon channel, gate metal or fixed charge, and the layer was put at the interface by hand. The potentials have no explicit long-range electrostatics. PET-MAD's energies favour large dipoles more than r²SCAN's do, so it probably exaggerates differences between layers. The slab's free faces can set its gap. The melt's height is fixed by an assumed volume for each oxide, which the added thickness mostly repeats.", "note": "This is one small glass. Its step scatters from glass to glass by 0.6 to 1.2 V, depending on the layer, so only the mean of many is a prediction. A state's shares are as the DFT code divides it among the atoms, and another division would give other shares.", "zero_of_the_shifts": "The blank only adds HfO₂ to HfO₂, which should shift nothing, yet its vacuum step lies 0.26 ± 0.05 V from that of the stack with no layer, for an unknown cause. So the zero of these shifts is unsure by about that much, and those from the blank were mostly more negative than the measured ones. This layer's mean shift is negative from the blank and positive from the stack with no layer, so the calculation doesn't show which way it moves a threshold.", "threshold_shift_of_all_cells_V": {"mean": -0.197, "standard_error": 0.074, "cells": 125, "mean_from_the_stack_with_no_layer": 0.069}, "r2SCAN": {"vacuum_step_hafnia_less_silica_eV": -1.012, "slab_gap_eV": 2.618, "highest_filled_state_shares": {"Si": 0.0, "O": 0.95, "Hf": 0.04, "W": 0.01, "Mo": 0.0}, "lowest_empty_state_shares": {"Si": 0.02, "O": 0.38, "Hf": 0.02, "W": 0.06, "Mo": 0.52}, "threshold_shift_V": -1.13, "largest_force_left_eV_per_angstrom": 0.118, "dopants": {"Mo": {"effective_coordination_number": 3.68, "oxygen_bond_angstrom": 1.77, "share_of_its_oxygens_on_Si": 0.5, "share_of_its_oxygens_on_Hf": 0.12}, "W": {"effective_coordination_number": 4.62, "oxygen_bond_angstrom": 1.842, "share_of_its_oxygens_on_Si": 0.17, "share_of_its_oxygens_on_Hf": 0.76}}, "Si_O_Si_bridges": 42, "oxygens_on_one_Si": 12, "O_O_bonds": 0}, "structure_from_the_learned_potentials": {"cell_angstrom": [10.5, 10.5, 31.0], "elements": "Si Si O O O Si O Si Si O O Si O O Si O O O O O O Si O O Si Si Si Si O O O Si O O O O Si O Si O O O O O Si O O O Si O O Si O Si O O Si O O O Si O Si O O O O O Si O Si O Hf O Hf O O O O O O O O O Hf Hf Hf Hf O O O O O O O Hf Hf Hf O O O O O Hf Hf O O O O Hf O Hf O O O Hf O Hf Hf O Hf O O Hf O O O O Hf Hf Hf O Hf O O O O O Hf O Hf O O O W O O O W O O O W O Mo W O O O O O O O O O O O O Mo O O W O O O W", "tags": "11010011101110000100101101000010011000100000001101111100010111110011101111111111112121212122211211222122222122221212212212121221212111212111122211111111111111111111111111111111", "positions_angstrom": [[8.708, 6.215, 11.883], [5.723, 7.537, 9.704], [6.332, 1.3, 5.386], [1.311, 6.173, 12.595], [5.314, 8.679, 8.593], [4.929, 1.329, 6.239], [4.365, 2.298, 19.834], [8.314, 4.139, 10.753], [7.67, 9.72, 17.325], [9.841, 3.925, 7.113], [3.675, 0.223, 12.525], [8.913, 1.235, 11.945], [0.973, 3.551, 11.672], [1.359, 10.039, 5.632], [8.41, 9.022, 7.58], [3.289, 8.158, 5.812], [5.456, 6.79, 6.609], [10.361, 1.247, 11.18], [3.045, 9.826, 7.825], [9.927, 9.384, 7.151], [4.493, 6.607, 10.208], [8.284, 3.799, 7.574], [3.21, 4.491, 12.444], [3.73, 9.883, 20.724], [10.483, 0.13, 6.277], [8.776, 1.126, 15.167], [7.74, 1.018, 6.16], [6.879, 6.454, 7.303], [4.402, 2.863, 6.319], [0.426, 1.409, 7.148], [8.266, 2.691, 11.499], [3.821, 6.833, 6.592], [3.861, 0.31, 5.549], [5.32, 4.545, 13.782], [4.709, 2.479, 11.773], [8.003, 7.577, 6.975], [0.567, 2.962, 7.539], [3.082, 6.84, 8.07], [0.939, 2.323, 10.616], [7.867, 2.301, 7.146], [8.279, 9.181, 9.172], [9.19, 0.723, 5.406], [6.716, 6.516, 8.923], [3.444, 5.372, 5.965], [4.472, 10.071, 8.598], [1.948, 3.514, 6.964], [6.289, 3.238, 17.618], [4.451, 0.173, 10.103], [2.856, 9.693, 6.195], [9.628, 5.151, 11.023], [6.589, 6.896, 14.178], [3.432, 5.803, 9.261], [6.439, 8.355, 10.894], [5.229, 6.053, 14.438], [8.104, 3.951, 9.166], [0.556, 2.949, 9.157], [3.469, 4.04, 6.915], [4.909, 6.265, 15.971], [7.447, 10.14, 6.942], [8.108, 10.42, 11.405], [4.311, 3.488, 13.043], [5.634, 5.7, 18.425], [1.848, 4.89, 11.694], [9.042, 6.184, 13.487], [3.98, 4.497, 8.42], [5.157, 0.792, 7.773], [2.182, 5.416, 10.197], [8.89, 1.017, 13.544], [3.839, 1.175, 11.211], [7.414, 4.981, 6.878], [7.953, 8.962, 10.741], [8.849, 7.754, 11.388], [0.876, 6.192, 21.382], [9.428, 5.492, 21.569], [0.2, 0.938, 17.88], [9.042, 9.97, 18.279], [2.465, 7.659, 22.018], [0.553, 9.913, 20.369], [8.864, 2.196, 17.667], [2.503, 2.343, 21.674], [3.434, 4.311, 18.826], [9.15, 2.674, 21.901], [2.37, 9.44, 25.606], [5.794, 7.642, 22.054], [2.368, 2.756, 24.08], [7.563, 6.379, 18.094], [5.868, 8.005, 24.086], [7.585, 6.639, 21.438], [4.118, 6.602, 23.6], [0.911, 9.354, 17.732], [9.37, 9.436, 25.611], [7.618, 9.124, 23.793], [2.368, 1.38, 25.553], [8.86, 4.638, 18.176], [6.836, 7.898, 19.768], [4.12, 0.091, 25.178], [0.566, 7.356, 17.626], [7.576, 1.483, 21.451], [2.369, 6.63, 25.556], [0.619, 9.124, 23.79], [0.622, 6.603, 23.599], [0.912, 7.542, 19.833], [0.618, 3.874, 23.788], [5.869, 2.757, 24.08], [7.62, 0.09, 25.179], [2.366, 4.189, 25.607], [7.617, 6.604, 23.6], [8.533, 10.29, 20.779], [4.118, 1.353, 23.596], [7.619, 5.34, 25.179], [0.621, 1.352, 23.595], [9.369, 2.756, 24.08], [5.83, 2.414, 22.031], [5.87, 4.185, 25.609], [6.005, 0.036, 20.954], [4.118, 5.34, 25.181], [7.62, 1.352, 23.596], [3.798, 5.838, 17.552], [0.62, 5.34, 25.178], [9.369, 6.627, 25.553], [9.336, 3.862, 20.215], [4.119, 3.874, 23.792], [9.598, 6.952, 16.196], [9.369, 8.006, 24.084], [7.518, 5.312, 20.0], [4.122, 9.126, 23.789], [9.369, 1.376, 25.549], [9.206, 7.985, 21.623], [2.37, 8.007, 24.083], [4.202, 1.229, 21.493], [0.62, 0.091, 25.176], [7.388, 2.784, 19.97], [2.133, 2.848, 19.746], [2.108, 0.816, 18.935], [5.868, 9.434, 25.614], [4.224, 7.512, 20.053], [9.37, 4.187, 25.607], [0.091, 2.298, 19.478], [5.613, 3.897, 19.584], [0.831, 4.504, 20.25], [2.383, 9.286, 19.198], [5.87, 1.374, 25.548], [7.62, 3.874, 23.79], [5.866, 6.625, 25.555], [2.183, 7.275, 13.826], [7.412, 8.15, 16.883], [3.761, 2.46, 14.194], [0.882, 5.31, 17.586], [5.454, 9.223, 19.736], [6.551, 10.105, 18.46], [8.093, 2.66, 15.281], [1.91, 8.902, 13.376], [9.576, 9.029, 20.055], [9.235, 7.473, 18.843], [2.823, 0.823, 14.09], [7.898, 3.51, 16.929], [7.554, 5.328, 16.255], [3.968, 6.901, 13.684], [1.562, 7.128, 15.456], [7.36, 5.289, 11.513], [0.263, 4.11, 14.997], [7.695, 0.151, 15.991], [2.426, 1.677, 10.587], [4.284, 9.351, 18.372], [5.282, 5.2, 21.234], [2.61, 7.388, 17.941], [8.643, 8.692, 14.37], [2.978, 10.456, 15.544], [8.324, 7.149, 14.923], [1.437, 2.522, 17.176], [2.773, 5.291, 21.512], [4.07, 6.564, 21.6], [1.231, 1.274, 13.789], [2.99, 4.646, 15.944], [10.161, 0.87, 15.926], [1.334, 4.104, 16.34]]}, "structure_after_r2SCAN": {"cell_angstrom": [10.5, 10.5, 31.0], "elements": "Si Si O O O Si O Si Si O O Si O O Si O O O O O O Si O O Si Si Si Si O O O Si O O O O Si O Si O O O O O Si O O O Si O O Si O Si O O Si O O O Si O Si O O O O O Si O Si O Hf O Hf O O O O O O O O O Hf Hf Hf Hf O O O O O O O Hf Hf Hf O O O O O Hf Hf O O O O Hf O Hf O O O Hf O Hf Hf O Hf O O Hf O O O O Hf Hf Hf O Hf O O O O O Hf O Hf O O O W O O O W O O O W O Mo W O O O O O O O O O O O O Mo O O W O O O W", "tags": "11010011101110000100101101000010011000100000001101111100010111110011101111111111112121212122211211222122222122221212212212121221212111212111122211111111111111111111111111111111", "positions_angstrom": [[8.713, 6.238, 11.826], [5.712, 7.528, 9.702], [6.332, 1.3, 5.386], [1.25, 6.194, 12.484], [5.314, 8.679, 8.593], [4.929, 1.329, 6.239], [4.318, 2.275, 19.612], [8.326, 4.162, 10.737], [7.633, 9.715, 17.151], [9.841, 3.925, 7.113], [3.719, 0.244, 12.513], [8.893, 1.234, 11.853], [0.907, 3.523, 11.655], [1.359, 10.039, 5.632], [8.41, 9.022, 7.58], [3.289, 8.158, 5.812], [5.456, 6.79, 6.609], [10.335, 1.201, 11.089], [3.045, 9.826, 7.825], [9.927, 9.384, 7.151], [4.481, 6.597, 10.206], [8.284, 3.799, 7.574], [3.112, 4.465, 12.47], [3.696, 9.834, 20.507], [10.483, 0.13, 6.277], [8.754, 1.12, 15.028], [7.74, 1.018, 6.16], [6.879, 6.454, 7.303], [4.402, 2.863, 6.319], [0.426, 1.409, 7.148], [8.283, 2.714, 11.469], [3.821, 6.833, 6.592], [3.861, 0.31, 5.549], [5.303, 4.597, 13.673], [4.682, 2.524, 11.721], [8.003, 7.577, 6.975], [0.567, 2.962, 7.539], [3.082, 6.84, 8.07], [0.924, 2.296, 10.599], [7.867, 2.301, 7.146], [8.279, 9.181, 9.172], [9.19, 0.723, 5.406], [6.716, 6.516, 8.923], [3.444, 5.372, 5.965], [4.472, 10.071, 8.598], [1.948, 3.514, 6.964], [6.257, 3.225, 17.407], [4.449, 0.182, 10.093], [2.856, 9.693, 6.195], [9.638, 5.186, 10.959], [6.565, 6.955, 14.003], [3.424, 5.795, 9.257], [6.421, 8.345, 10.894], [5.208, 6.12, 14.29], [8.104, 3.951, 9.166], [0.556, 2.949, 9.157], [3.469, 4.04, 6.915], [4.873, 6.368, 15.814], [7.447, 10.14, 6.942], [8.023, 10.458, 11.33], [4.285, 3.507, 13.007], [5.611, 5.664, 18.227], [1.784, 4.862, 11.658], [9.039, 6.188, 13.42], [3.98, 4.497, 8.42], [5.157, 0.792, 7.773], [2.172, 5.368, 10.167], [8.905, 0.972, 13.43], [3.842, 1.19, 11.194], [7.414, 4.981, 6.878], [7.921, 8.975, 10.726], [8.843, 7.784, 11.358], [0.828, 6.152, 21.158], [9.379, 5.462, 21.344], [0.173, 0.925, 17.705], [9.006, 9.961, 18.081], [2.433, 7.625, 21.769], [0.524, 9.878, 20.179], [8.84, 2.204, 17.466], [2.46, 2.314, 21.448], [3.396, 4.304, 18.608], [9.097, 2.638, 21.674], [2.318, 9.39, 25.372], [5.731, 7.645, 21.811], [2.315, 2.706, 23.847], [7.525, 6.359, 17.9], [5.815, 7.955, 23.852], [7.528, 6.592, 21.218], [4.066, 6.551, 23.366], [0.846, 9.337, 17.562], [9.317, 9.386, 25.377], [7.565, 9.073, 23.56], [2.315, 1.33, 25.319], [8.831, 4.639, 17.958], [6.82, 7.86, 19.549], [4.068, 0.04, 24.944], [0.546, 7.344, 17.432], [7.531, 1.447, 21.226], [2.316, 6.58, 25.322], [0.566, 9.073, 23.557], [0.569, 6.552, 23.366], [0.856, 7.508, 19.627], [0.566, 3.823, 23.554], [5.816, 2.707, 23.847], [7.567, 0.039, 24.945], [2.314, 4.138, 25.373], [7.564, 6.553, 23.366], [8.495, 10.253, 20.577], [4.065, 1.302, 23.363], [7.566, 5.29, 24.946], [0.568, 1.301, 23.361], [9.316, 2.706, 23.846], [5.78, 2.387, 21.793], [5.817, 4.134, 25.376], [5.957, -0.003, 20.757], [4.066, 5.29, 24.948], [7.567, 1.302, 23.362], [3.781, 5.861, 17.389], [0.567, 5.289, 24.945], [9.316, 6.577, 25.32], [9.296, 3.823, 20.0], [4.066, 3.824, 23.559], [9.577, 6.977, 16.025], [9.316, 7.956, 23.851], [7.483, 5.264, 19.786], [4.069, 9.076, 23.556], [9.316, 1.326, 25.315], [9.163, 7.946, 21.409], [2.317, 7.956, 23.85], [4.153, 1.202, 21.263], [0.567, 0.04, 24.943], [7.356, 2.739, 19.743], [2.102, 2.84, 19.523], [2.081, 0.799, 18.723], [5.815, 9.384, 25.381], [4.215, 7.442, 19.798], [9.317, 4.136, 25.374], [0.056, 2.27, 19.293], [5.589, 3.855, 19.37], [0.788, 4.489, 20.022], [2.36, 9.276, 18.98], [5.817, 1.324, 25.314], [7.567, 3.824, 23.557], [5.813, 6.575, 25.322], [2.165, 7.302, 13.667], [7.377, 8.148, 16.68], [3.805, 2.46, 14.174], [0.849, 5.304, 17.377], [5.422, 9.181, 19.536], [6.523, 10.094, 18.282], [8.08, 2.657, 15.08], [1.895, 8.933, 13.232], [9.544, 9.0, 19.851], [9.198, 7.464, 18.638], [2.838, 0.835, 14.062], [7.868, 3.509, 16.722], [7.516, 5.33, 16.056], [3.949, 6.94, 13.511], [1.57, 7.128, 15.3], [7.367, 5.309, 11.478], [0.316, 4.087, 14.779], [7.655, 0.159, 15.83], [2.414, 1.664, 10.587], [4.268, 9.318, 18.166], [5.271, 5.188, 21.023], [2.574, 7.402, 17.76], [8.612, 8.734, 14.201], [2.897, 10.437, 15.501], [8.281, 7.207, 14.789], [1.41, 2.534, 17.011], [2.74, 5.25, 21.28], [4.027, 6.53, 21.374], [1.27, 1.307, 13.688], [3.012, 4.663, 15.763], [10.143, 0.854, 15.768], [1.354, 4.106, 16.147]]}, "run_times": ["melt and quench of 2 cells with the learned potential PET-MAD, 64 runs (176 atoms): 2,081 to 5,469 s each on 4 vCPUs (AMD EPYC, Intel Xeon).", "r²SCAN relaxation, 127 runs (176 atoms): 154 to 815 s each on 16 vCPUs (AMD EPYC, Intel Xeon).", "HSE06 single point, 4 runs (176 atoms): 682 to 804 s each on 16 vCPUs (AMD EPYC, Intel Xeon)."]}